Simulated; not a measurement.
{"formula": "K2SO4", "space_group": "Pnma", "property": "the elastic constants, and the bulk, shear and Young's moduli", "method": {"name": "small strains, starting from the crystal as relaxed in vdW-DF2", "program": "VASP 6.6.1", "run_in": "vdW-DF2", "as_run": ["VASP strained the relaxed crystal, in vdW-DF2."], "in_general": "The cell is strained slightly along each independent direction, its atoms are relaxed, and the elastic constants are read from the stresses, in the ground state's own method and magnetic order. The moduli are Hill's means for a dense polycrystal at 0 K. They say how a perfect crystal gives at first, and nothing of when it yields or breaks. Our DFT code, VASP or ABINIT gives the forces and stresses, and our own scripts fit the constants to them. Outside our DFT code they also relax the atoms, and they correct VASP's stress for its cutoff."}, "notes": ["VASP strained the relaxed crystal, in vdW-DF2."], "values": {"bulk_modulus_in_GPa": 34, "shear_modulus_in_GPa": 17, "Young's_modulus_in_GPa": 43}, "structure": {"cell": {"a": 7.54, "b": 5.862, "c": 10.198}, "sites": [["K", "4c", 0.0075, 0.25, 0.2046], ["K", "4c", 0.3278, 0.25, 0.9136], ["S", "4c", 0.2697, 0.25, 0.5811], ["O", "4c", 0.1964, 0.25, 0.4425], ["O", "4c", 0.4688, 0.25, 0.5791], ["O", "8d", 0.2029, 0.0393, 0.6513]], "relaxed_in": "vdW-DF2", "starting_structure": "a measured one from the Crystallography Open Database"}, "notes_on_the_results": {"notes": ["Elastic constants in GPa (atoms relaxed under strains of about 1%, x along a and y in the plane of a and b): C₁₁ = 64.6, C₁₂ = 21.6, C₁₃ = 20.4, C₂₂ = 52.7, C₂₃ = 20.9, C₃₃ = 61.2, C₄₄ = 9.8, C₅₅ = 20.0, C₆₆ = 19.2.", "A polycrystal, by Hill's mean: bulk modulus 33.7 GPa, shear modulus 16.8 GPa, Young's modulus 43.3 GPa, Poisson's ratio 0.29."]}, "run_times": {"this_calculation": ["The learned potential PET-OMat, finite-difference Hessian to precondition DFT's relaxation, 7 runs (28 atoms): 11 to 14 s each on 4 vCPUs (Intel Xeon), summing to 86 s.", "VASP, vdW-DF2 relaxation in a fixed cell for the elastic constants, 7 runs (28 atoms, 54 k-points): from 3.9 min (2 steps) to 18 min (5 steps) on 32 vCPUs (AMD EPYC), summing to 84 min.", "Together these used 45 vCPU-hours."]}}